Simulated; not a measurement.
{"material": "amorphous Hf₅₂Al₄₈ oxynitride with 46% N", "family": "amorphous high-κ oxides", "design": {"base": "Al", "second": "Hf", "second_percent": 52, "third": null, "third_percent": 0, "fourth": null, "fourth_percent": 0, "nitrogen": 46}, "nominal_atomic_percent": {"Al": 19.75, "Hf": 21.39, "N": 27.08, "O": 31.79}, "method": "One cell of this glass, which learned potentials quenched from the melt and DFT then relaxed. One cell's values scatter about the glass's. Springs kept the hot anions from pairing. So fast a quench leaves more disorder than a real glass has, and the composition may really crystallise or unmix. VASP then calculated the cells in r²SCAN+rVV10 at one k-point, without spin. A cell counts as relaxed if no force is over 0.15 eV/Å. A learned potential proposes how the ions follow a strain or a field, and directions in which it slides are pinned. That can leave one cell's modulus a fifth too high. The moduli are Voigt's averages, an upper bound. Neighbours are counted within 1.32 times the cation's usual distance to its three nearest anions, and their means are over the cations. The mean bond length averages each kind of bond's median. The formation energy is from the elements' crystals and molecules, whose runs had their own cutoff and k-meshes, with no correction. The electrons' responses are plain r²SCAN's. The spectrum is of independent electrons on a finer mesh, with the empty bands raised by HSE06's shift. Tauc's line is fitted where α is 30,000 to 200,000 per cm, and no gap is given where it ends well below the cells' lowest transitions. The index is at 633 nm, from ε∞ in a finite field, with that spectrum's dispersion.", "check_against_measurements": {"summary": "Against measurements on dense films and bulk glasses of oxides and oxynitrides, this method's mean error, and its root-mean-square error in a change, were: density 1% low and 5% (45 cases); Young's modulus 18% low and 21% (29 cases); index 1% high and 3% (34 cases); dielectric constant κ 3% low and 37% (76 cases); Tauc gap 13% low and 23% (31 cases, and 1 with no value). Over amorphous materials of all sorts, they were 1% high and 2% for 50 bond lengths, and 1% high and 13% for 53 coordination numbers. No formation energy or thermal conductivity was compared.", "properties": {"density": {"bar": "met", "least_change_taken_as_resolved": "12%"}, "Young's modulus": {"bar": "missed, with an error in a change of 21% (23% among films), against a bar of 11% and 64% for predicting no change", "least_change_taken_as_resolved": "26%"}, "refractive index": {"bar": "missed, with an error in a change of 4.1% among films, against a bar of 3.5% and 19% for predicting no change", "least_change_taken_as_resolved": "7%"}, "dielectric constant κ": {"bar": "missed, with an error in a change of 37% (45% among films), against a bar of 15% and 90% for predicting no change", "least_change_taken_as_resolved": "57%"}, "Tauc gap": {"bar": "missed, with an error in a change of 23%, against a bar of 9% and 39% for predicting no change", "least_change_taken_as_resolved": "26%"}, "mean bond length": {"bar": "missed, with an error in a change of 2.7% among films, against a bar of 2% and 22% for predicting no change", "least_change_taken_as_resolved": "4%"}, "mean coordination number": {"bar": "missed, with an error in a change of 13% (15% among films), against a bar of 10% and 69% for predicting no change", "least_change_taken_as_resolved": "17%"}}}, "atoms_in_the_cell": {"Al": 20, "Hf": 22, "N": 28, "O": 32}, "density_g_per_cm3": 7.094, "youngs_modulus_gpa": 148.953, "mean_coordination": 5.048, "mean_bond_length_angstrom": 2.007, "formation_energy_ev_per_atom": -2.513, "bulk_modulus_gpa": 139.764, "shear_modulus_gpa": 56.32, "failures": [], "structure_from_the_learned_potential": {"cubic_cell_side_angstrom": 10.819, "positions_angstrom": {"Al": [[5.994, 6.813, 9.911], [0.865, 2.66, 8.965], [8.638, 3.522, 2.54], [2.245, 4.606, 3.534], [1.081, 10.672, 7.893], [0.86, 6.561, 5.43], [3.466, 0.383, 8.568], [10.16, 9.363, 2.622], [6.472, 1.2, 2.029], [8.045, 1.386, 4.626], [3.391, 7.165, 10.302], [4.129, 4.406, 1.032], [10.352, 5.067, 7.22], [1.532, 9.804, 4.941], [2.436, 9.181, 1.832], [0.628, 5.77, 9.844], [0.388, 0.628, 0.739], [8.621, 6.649, 9.536], [9.716, 10.405, 5.585], [5.804, 0.424, 6.27]], "Hf": [[0.644, 3.676, 0.989], [5.934, 8.175, 7.359], [0.526, 1.787, 4.035], [6.885, 3.669, 10.723], [3.988, 0.257, 3.859], [6.885, 8.957, 4.051], [5.84, 3.272, 6.799], [5.009, 6.304, 4.956], [8.795, 2.384, 7.251], [5.086, 9.315, 0.217], [2.84, 2.393, 6.088], [8.606, 9.614, 8.628], [5.343, 3.419, 3.687], [6.916, 6.271, 1.954], [3.5, 4.114, 9.23], [8.024, 9.146, 0.826], [6.432, 0.957, 9.21], [3.353, 1.336, 0.931], [0.537, 8.744, 10.512], [2.545, 7.661, 7.51], [10.44, 6.612, 2.382], [8.063, 5.761, 5.292]], "N": [[8.762, 8.048, 2.664], [1.698, 7.27, 9.545], [10.706, 5.587, 0.731], [6.432, 7.778, 0.683], [1.762, 10.326, 0.33], [7.416, 2.314, 3.204], [3.906, 4.865, 4.093], [7.008, 10.039, 10.155], [5.852, 4.504, 1.756], [7.115, 1.734, 6.174], [2.214, 0.795, 4.903], [4.149, 2.896, 10.634], [1.534, 4.18, 9.746], [7.243, 7.27, 8.515], [4.231, 7.098, 6.662], [4.644, 2.09, 5.232], [0.658, 8.288, 1.857], [9.307, 8.229, 10.236], [4.686, 1.762, 2.482], [6.294, 4.647, 5.305], [5.384, 10.048, 4.938], [2.439, 4.119, 1.776], [4.41, 5.617, 10.297], [9.744, 1.571, 5.417], [4.642, 8.155, 9.302], [2.017, 1.488, 8.096], [6.943, 7.454, 5.552], [6.822, 3.097, 8.678]], "O": [[1.323, 1.51, 2.025], [2.633, 9.729, 7.94], [4.816, 1.122, 7.675], [3.988, 10.319, 1.766], [1.038, 5.943, 3.783], [8.659, 4.4, 6.715], [6.5, 10.129, 7.568], [10.642, 3.304, 7.713], [10.704, 10.093, 9.033], [2.639, 9.422, 3.596], [6.66, 1.669, 0.331], [5.761, 7.258, 3.247], [1.604, 8.119, 5.705], [4.379, 0.283, 10.078], [6.713, 10.24, 2.177], [3.491, 8.005, 0.996], [10.004, 6.235, 5.762], [8.509, 0.887, 8.589], [1.327, 5.84, 6.989], [0.192, 2.018, 10.49], [8.466, 5.275, 3.217], [3.905, 3.783, 7.289], [8.245, 10.424, 4.464], [9.765, 10.528, 1.314], [10.379, 3.239, 2.813], [1.58, 3.386, 4.776], [9.015, 9.323, 6.775], [0.506, 10.297, 6.351], [7.457, 5.672, 10.55], [9.995, 5.812, 8.794], [10.803, 10.215, 4.005], [8.615, 3.522, 0.798]]}}, "structure_relaxed_by_dft": {"cubic_cell_side_angstrom": 10.793, "positions_angstrom": {"Al": [[5.972, 6.834, 9.868], [0.866, 2.652, 8.94], [8.624, 3.521, 2.527], [2.236, 4.58, 3.534], [1.079, 10.651, 7.89], [0.886, 6.547, 5.429], [3.469, 0.393, 8.549], [10.122, 9.33, 2.636], [6.465, 1.197, 2.01], [8.028, 1.399, 4.621], [3.374, 7.151, 10.284], [4.11, 4.406, 1.021], [10.323, 5.053, 7.189], [1.523, 9.784, 4.953], [2.417, 9.149, 1.84], [0.617, 5.749, 9.819], [0.385, 0.612, 0.728], [8.593, 6.622, 9.51], [9.682, 10.386, 5.579], [5.777, 0.447, 6.241]], "Hf": [[0.638, 3.648, 0.987], [5.92, 8.186, 7.309], [0.507, 1.77, 4.033], [6.854, 3.658, 10.678], [3.984, 0.238, 3.857], [6.878, 8.935, 4.029], [5.847, 3.282, 6.764], [4.993, 6.286, 4.929], [8.762, 2.394, 7.272], [5.048, 9.308, 0.226], [2.844, 2.398, 6.055], [8.574, 9.557, 8.587], [5.334, 3.401, 3.655], [6.904, 6.263, 1.925], [3.489, 4.12, 9.198], [7.998, 9.13, 0.821], [6.427, 0.943, 9.174], [3.337, 1.346, 0.935], [0.526, 8.706, 10.493], [2.563, 7.653, 7.513], [10.416, 6.574, 2.4], [8.054, 5.761, 5.26]], "N": [[8.71, 8.032, 2.686], [1.689, 7.243, 9.521], [10.687, 5.575, 0.739], [6.407, 7.775, 0.676], [1.767, 10.289, 0.331], [7.404, 2.312, 3.186], [3.89, 4.816, 4.123], [6.987, 10.016, 10.128], [5.821, 4.502, 1.753], [7.113, 1.733, 6.168], [2.21, 0.793, 4.913], [4.156, 2.901, 10.601], [1.527, 4.167, 9.728], [7.239, 7.307, 8.495], [4.238, 7.06, 6.655], [4.664, 2.041, 5.225], [0.644, 8.264, 1.864], [9.281, 8.194, 10.221], [4.685, 1.745, 2.466], [6.301, 4.63, 5.236], [5.362, 9.987, 4.957], [2.444, 4.081, 1.782], [4.404, 5.614, 10.263], [9.72, 1.577, 5.411], [4.599, 8.151, 9.27], [2.022, 1.493, 8.086], [6.912, 7.425, 5.532], [6.853, 3.085, 8.639]], "O": [[1.314, 1.507, 2.012], [2.638, 9.717, 7.911], [4.813, 1.133, 7.664], [3.956, 10.296, 1.776], [1.057, 5.93, 3.777], [8.621, 4.412, 6.704], [6.5, 10.132, 7.555], [10.619, 3.295, 7.687], [10.676, 10.049, 9.018], [2.62, 9.402, 3.599], [6.652, 1.67, 0.323], [5.74, 7.23, 3.229], [1.613, 8.108, 5.709], [4.373, 0.3, 10.064], [6.669, 10.213, 2.17], [3.471, 7.975, 1.006], [9.999, 6.209, 5.722], [8.502, 0.863, 8.56], [1.33, 5.817, 6.985], [0.192, 2.007, 10.462], [8.469, 5.273, 3.184], [3.913, 3.774, 7.268], [8.217, 10.41, 4.45], [9.746, 10.493, 1.319], [10.356, 3.232, 2.811], [1.561, 3.366, 4.755], [8.982, 9.258, 6.727], [0.488, 10.276, 6.356], [7.414, 5.671, 10.518], [9.963, 5.789, 8.768], [10.769, 10.189, 4.009], [8.586, 3.535, 0.79]]}}, "run_times": ["melt and quench on the learned potential PET-MAD-S 1.6 (with VASP's single points, to correct its pressure), 6 runs (97 to 102 atoms): 4,042 to 6,202 s each on 4 vCPUs (AMD EPYC, Intel Xeon).", "r²SCAN+rVV10 relaxation in VASP, 6 runs (97 to 102 atoms): 295 to 486 s each on 16 vCPUs (AMD EPYC, Intel Xeon).", "r²SCAN response to a field in VASP, 4 runs (100 to 102 atoms): 1,163 to 2,025 s each on 16 vCPUs (AMD EPYC).", "r²SCAN+rVV10 force constants in VASP, 4 runs (100 to 102 atoms): 385 to 533 s each on 16 vCPUs (AMD EPYC, Intel Xeon).", "r²SCAN+rVV10 elastic constants in VASP, 6 runs (97 to 102 atoms): 864 to 1,781 s each on 16 vCPUs (AMD EPYC).", "HSE06 levels in VASP, 4 runs (100 to 102 atoms): 156 to 198 s each on 16 vCPUs (AMD EPYC, Intel Xeon).", "r²SCAN optical spectrum in VASP, 4 runs (100 to 102 atoms): 335 to 893 s each on 16 vCPUs (AMD EPYC, Intel Xeon)."]}